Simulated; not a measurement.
{"material": "amorphous Si₆₉Al₁₇Ca₁₄ oxide", "nominal_atomic_percent": {"Al": 6.13, "Ca": 5.05, "O": 63.96, "Si": 24.86}, "how_its_cells_were_made": "The learned potential PET-MAD-S 1.6 cooled 6 melts of about 99 atoms (starting temperature 3800 to 4500 K) at 84 to 99 K/ps, with its pressure corrected to DFT's, to 45% of their starting temperature, and then to 300 K in a few ps. VASP, in r²SCAN+rVV10 without spin, then relaxed each glass's atoms and volume at 0 K. Springs kept the hot anions from pairing. So fast a quench leaves more disorder than a real glass has, and the composition may really crystallise or unmix.", "cells": 6, "density": {"method": "The volume that VASP's r²SCAN+rVV10 gave after the learned potential's quench.", "known_error": "It was 4% from the measured density (root mean square) in 45 oxide glasses and dense films.", "g_per_cm3": 2.49}, "thermal_conductivity": {"method": "Calculated by the harmonic theory of Allen and Feldman, in r²SCAN+rVV10 without spin, by our plane-wave PAW DFT code. That relaxed each cell's atoms again at its volume, to 0.003 eV/Å, and found its force constants by perturbation theory, at 500 eV and Γ. They were interpolated to 4×4×4 wavevectors, with the long-ranged forces of the Born charges. A mode's diffusivity sums its couplings to the others by the heat flux, and we gave that sum's delta function a Gaussian's standard deviation of 1.4 to 1.5 meV, which is four spacings of the lower half of the modes. The modes have Bose–Einstein statistics, and the structure is frozen at every temperature. Anharmonicity, the long free paths of sound waves, any electrons' heat and a film's interfaces are left out.", "known_error": "It usually reads low, and it failed its check on films. For about 55 bulk oxide glasses at room temperature, it gave a median 0.8 of the measured value, and 0.65 to 1.1 for eight in ten. About a quarter of those were measured as diffusivities, which we multiplied by our own heat capacities. For 19 oxide and nitride films the median was 0.8 too, but that range was 0.5 to 1.6, and it predicted the changes between one laboratory's films no better than assuming none. In–Zn and In–Ga–Zn oxides read 0.45 to 0.75, and no oxide of Hf or Zr could be checked. Other temperatures are nearly unchecked, and the cold values can be much lower still, as Si₃N₄'s was at 100 K.", "numerical_tests": "In tests on three to fourteen oxide cells each, other k-points, a higher cutoff or HSE06 moved the value at 300 K by under 2%. Twice the atoms moved Al₂O₃'s by 2%, and SiO₂'s by −1 ± 8%. VASP's force constants, with our own sum, agreed within 3% in two cells.", "cautions": ["Some of these results are doubtful; see the notes after them."], "at_300_k_w_per_m_k": 0.949, "its_standard_error_over_the_cells": 0.02, "by_cell_at_300_k_w_per_m_k": {"1": 0.931, "2": 0.914, "3": 0.871, "4": 0.991, "5": 1.01, "6": 0.976}, "thermal_diffusivity_at_300_k_mm2_per_s": 0.516, "by_temperature_w_per_m_k": {"100 K": 0.484, "150 K": 0.666, "200 K": 0.792, "250 K": 0.882, "300 K": 0.949, "400 K": 1.04, "500 K": 1.1, "600 K": 1.13}, "notes_on_the_results": {"cautions": ["In cell 4, some interpolated modes away from Γ are imaginary, and are left out."]}}, "minimum_thermal_conductivity": {"method": "Cahill and Pohl's formula, for comparison, with the speeds of sound from Voigt's averages of VASP's r²SCAN+rVV10 elastic constants. For those a learned potential proposed how the ions follow a strain.", "known_error": "For about 75 oxides and nitrides, the value at 300 K was a median 1.0 times the measured one, and 0.7 to 1.6 for eight in ten. Such cells' Young's moduli average about a fifth under the measured ones, so the speeds are probably a tenth low.", "longitudinal_and_transverse_speeds_km_per_s": [5.71, 3.36], "at_300_k_w_per_m_k": 1.0, "at_high_temperature_w_per_m_k": 1.2}, "thermodynamics": {"method": "Our harmonic sums over the same r²SCAN+rVV10 modes of our DFT code, at constant volume.", "known_error": "They weren't checked against measurements. They leave out anharmonicity, expansion, the glass transition and the configurational entropy.", "heat_capacity_j_per_g_k": {"100 K": 0.274, "150 K": 0.425, "200 K": 0.55, "250 K": 0.654, "300 K": 0.74, "400 K": 0.869, "500 K": 0.956, "600 K": 1.01}, "vibrational_entropy_at_300_k_j_per_k_and_mole_of_atoms": 15.1, "zero_point_energy_mev_per_atom": 97.6}, "vibrations": {"method": "Our sums over the same harmonic r²SCAN+rVV10 modes and Allen–Feldman diffusivities of our DFT code, with the cells pooled. A participation ratio is 1 where all atoms share a mode's energy equally.", "known_error": "They weren't checked against measurements. In four cells of various glasses, VASP's wavenumbers agreed within about 5 cm⁻¹ (root mean square). So small a cell describes the lowest band poorly, and overstates a localised mode's participation ratio.", "columns": ["per cent of the modes", "their mean diffusivity in mm²/s", "per cent of the conductivity at 300 K", "their mean participation ratio at Γ", "per cent of the infrared intensity at Γ, by the Born charges of every cell"], "by_wavenumber_per_cm": {"0 to 100": [6.5, 0.953, 19.1, 0.42, 0.4], "100 to 200": [12.8, 0.725, 27.9, 0.43, 1.4], "200 to 300": [13.0, 0.566, 20.4, 0.45, 2.6], "300 to 400": [13.0, 0.438, 14.2, 0.48, 5.0], "400 to 500": [11.9, 0.336, 8.7, 0.44, 10.9], "500 to 600": [6.1, 0.26, 2.9, 0.37, 4.0], "600 to 700": [5.5, 0.309, 2.5, 0.34, 4.0], "700 to 800": [6.8, 0.253, 2.0, 0.29, 6.3], "800 to 900": [4.6, 0.108, 0.5, 0.16, 6.6], "900 to 1000": [4.9, 0.104, 0.3, 0.11, 18.5], "1000 to 1100": [7.8, 0.205, 0.8, 0.19, 26.5], "1100 to 1200": [5.9, 0.253, 0.6, 0.15, 12.0], "1200 to 1300": [1.2, 0.24, 0.1, 0.07, 1.8]}}, "dielectric_response": {"method": "Perturbation theory in r²SCAN+rVV10 by our DFT code, on a shifted 2×2×2 mesh, with the ions' part from the harmonic modes at Γ. One soft mode can dominate that part in a cell, so these are medians over every cell.", "known_error": "These weren't themselves checked against measurements. In 356 oxide cells both constants were a median 2% above those of a method in VASP, whose static constant erred by about 25% against measured oxides. That one was 1.6 to 1.8 times too high for five of nine films with much La or Zr, and only 0.4 to 0.6 of the four highest measured constants, those of Nb₂O₅, SrTa₂O₆, LaLuO₃ and a bismuth borate.", "electronic_dielectric_constant": 2.36, "static_dielectric_constant": 6.02, "mean_born_charges_e": {"Al": 2.66, "Ca": 2.34, "O": -1.67, "Si": 3.17}}, "run_times": ["r²SCAN+rVV10 relaxation, perturbation theory with a field and Allen–Feldman sums in our DFT code, 6 runs (97 to 100 atoms): 377 to 493 s each on 16 vCPUs (AMD EPYC)."]}